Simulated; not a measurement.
{"formula": "Y2ZrRu3", "space_group": "Cmmm", "property": "electric field gradients and quadrupole couplings", "method": {"name": "r²SCAN", "program": "dft", "known_error": "In our tests on 74 crystals, 83 quadrupole couplings of various elements lay typically 10% from the measured ones, and within 25% four times in five, though small ones can be far off."}, "notes": ["The gradients are for atoms at rest. Vzz is the tensor's principal value of largest size. A coupling is the size of eQVzz/h, for the isotope's tabulated quadrupole moment Q (Stone, IAEA, INDC(NDS)-0833, 2021). A site's number counts its element's sites in the structure's order."], "caution": "Some of these results are doubtful; see the notes after them.", "structure": {"cell": {"a": 4.72, "b": 14.158, "c": 6.726}, "sites": [["Y", "2a", 0, 0, 0], ["Y", "2d", 0, 0, 0.5], ["Y", "4i", 0, 0.3336, 0], ["Zr", "4j", 0, 0.3323, 0.5], ["Ru", "4l", 0, 0.5, 0.2613], ["Ru", "8n", 0, 0.171, 0.2661]], "relaxed_in": "r²SCAN", "starting_structure": "a calculated one from the Alexandria database"}, "values": {"sites": {"Y1": {"Vzz_1e21_V_per_m2": 1.0, "asymmetry": 0.22}, "Y2": {"Vzz_1e21_V_per_m2": 2.95, "asymmetry": 0.27}, "Y3": {"Vzz_1e21_V_per_m2": -2.95, "asymmetry": 0.15}, "Zr": {"Vzz_1e21_V_per_m2": 0.9, "asymmetry": 0.13, "isotope": "91Zr", "quadrupole_coupling_size_MHz": 3.85, "highest_NQR_line_MHz": 1.15}, "Ru1": {"Vzz_1e21_V_per_m2": -0.8, "asymmetry": 0.7, "Vzz_axis": "along b", "isotope": "101Ru", "quadrupole_coupling_size_MHz": 8.85, "highest_NQR_line_MHz": 2.46}, "Ru2": {"Vzz_1e21_V_per_m2": -0.79, "asymmetry": 0.01, "Vzz_axis": "along a", "isotope": "101Ru", "quadrupole_coupling_size_MHz": 8.8, "highest_NQR_line_MHz": 2.64}}}, "ground_state": {"method": "r²SCAN", "program": "dft", "energy_above_hull_meV_per_atom": 19, "magnetic_order": "none"}, "notes_on_the_results": {"notes": ["At Ru1, a coarser mesh of k-points changes the gradient by 20%.", "At Ru2, a coarser mesh of k-points changes the gradient by 18%.", "By Löwdin's projections, Ru1's d orbitals hold 7.54 electrons, and dxy + dx²−y² − (dxz + dyz)/2 − dz² is +0.05, with z along the axis of Vzz; Ru2's d orbitals hold 7.51 electrons, and dxy + dx²−y² − (dxz + dyz)/2 − dz² is +0.02, with z along the axis of Vzz. These counts move charge from anions to cations, so they compare only between sites with like neighbours, and to about 0.03 electron. A positive imbalance makes Vzz more positive, but uneven p orbitals, which aren't counted, often outweigh it.", "At Y1, Y2, Y3 and Zr, a coarser mesh of k-points may change the gradient by up to a quarter, or by 0.04 × 10²¹ V/m² where it is small."]}, "run_times": {"this_property": ["r²SCAN single point with electric field gradients (12 atoms, 900 k-points): 23 s on 16 vCPUs (Intel Xeon).", "r²SCAN single point with electric field gradients (12 atoms, 384 k-points): 52 s on 4 vCPUs (Intel Xeon).", "r²SCAN single point (12 atoms, 384 k-points): 86 s on 4 vCPUs (Intel Xeon).", "Together these used 15 vCPU-minutes."]}}